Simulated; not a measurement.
{"formula": "MgSnP2O7", "space_group": "P2_1/c", "property": "orbital make-up of the electronic states", "method": {"name": "r²SCAN, with Löwdin's projections of the states", "program": "our DFT code", "known_error": "In our tests on 61 crystals, our DFT code and VASP agreed within 0.05 eV on a centre and 1 point on a share nine times in ten, but another choice of orbitals often changes a share by 10 to 60% of itself, and typically moves a centre by 0.1 eV, or by 0.3 for an early metal's d and 0.7 for a metal's p."}, "notes": ["Our DFT code projects the states on free atoms' orbitals, made orthogonal by Löwdin's method, and our own script averages over energy, so counts and shares are approximate.", "A shell's centre is the mean energy of the middle 80% of its filled states, over all its element's atoms, and its marks are the means around their 10% and 90% points. Its count includes its share of the bonds, so a formally empty shell has one too.", "Energies are from the valence-band top, and states are counted down to −12 eV, or −17 for Sn 5s. A shell may have gaps between its marks, so its centre is a mean and needn't be a level. Weight in a distant band can pull a mark far out, and the centre too.", "The shares of the highest filled and the lowest empty state are means over any states that are degenerate with them. Those within 0.3 eV can differ, since a flatter band nearby can outweigh that state.", "The rest of the states lies in shells that aren't named, such as most elements' outer s, or in no orbital, as between the atoms. Most metals' empty p shells aren't projected on, so their neighbours' counts and shares take in part of that weight.", "These states are calculated without spin–orbit coupling, which would split Sn 5p.", "The remaining notes are on the crystal's structure and ground state.", "The gap in r²SCAN is typically 20 to 30% too narrow, by our tests."], "caution": "Some of these results are doubtful; see the notes after them.", "structure": {"cell": {"a": 6.971, "b": 9.402, "c": 9.316, "beta": 109.73}, "sites": [["Mg", "4e", 0.1881, 0.0564, 0.2941], ["Sn", "4e", 0.303, 0.1134, 0.9483], ["P", "4e", 0.0159, 0.7055, 0.9608], ["P", "4e", 0.4044, 0.7355, 0.7275], ["O", "4e", 0.0163, 0.5945, 0.8444], ["O", "4e", 0.011, 0.1435, 0.0991], ["O", "4e", 0.1504, 0.181, 0.4642], ["O", "4e", 0.2252, 0.6847, 0.0983], ["O", "4e", 0.3603, 0.5778, 0.7207], ["O", "4e", 0.4025, 0.2291, 0.3121], ["O", "4e", 0.4206, 0.696, 0.3776]], "relaxed_in": "r²SCAN", "starting_structure": "a calculated one from the Materials Project"}, "values": {"filled_shells": {"Sn 5s": {"electrons_per_atom": 1.7, "centre_eV": -3.27, "lower_mark_eV": -8.1, "upper_mark_eV": -0.1}, "Sn 5p": {"electrons_per_atom": 1.0, "centre_eV": -3.88, "lower_mark_eV": -7.5, "upper_mark_eV": -0.4}, "P 3p": {"electrons_per_atom": 1.1, "centre_eV": -6.34, "lower_mark_eV": -10.1, "upper_mark_eV": -3.4}, "O 2p": {"electrons_per_atom": 5.1, "centre_eV": -3.94, "lower_mark_eV": -7.6, "upper_mark_eV": -1.7}}, "shares_within_0.3_eV_of_the_valence_band_top_percent": {"Sn 5s": 45, "O 2p": 40, "Sn 5p": 10, "P 3p": 1, "the rest": 4}, "shares_within_0.3_eV_of_the_conduction_band_bottom_percent": {"Sn 5p": 71, "O 2p": 12, "Sn 5s": 4, "P 3p": 1, "the rest": 12}, "shares_of_the_highest_filled_state_percent": {"O 2p": 44, "Sn 5s": 43, "Sn 5p": 9, "P 3p": 1, "the rest": 3}, "shares_of_the_lowest_empty_state_percent": {"Sn 5p": 67, "O 2p": 9, "Sn 5s": 2, "P 3p": 2, "the rest": 20}}, "ground_state": {"method": "r²SCAN", "program": "our DFT code", "energy_above_hull_meV_per_atom": 36, "magnetic_order": "none"}, "notes_on_the_results": {"notes": ["What a shell has below the lowest energy that is counted, as in the 2s bands of N, O and F, is left out, so its count can be short. That limit may run through a band here, so the marks and centres of P 3p may depend on it.", "The remaining notes are on the crystal's structure and ground state.", "The crystal's relaxation moved far from the starting structure.", "Learned potentials relaxed some other structures of this formula and put them higher, and DFT didn't calculate them, so one may still be lower."]}, "run_times": {"this_property": ["Our DFT code, r²SCAN single point with density of states (44 atoms, 36 k-points, 378-point k-mesh for the density of states): 2.0 min on 16 vCPUs (AMD EPYC)."]}}